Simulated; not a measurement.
{"formula": "Cd(XeF2)(BF4)2", "space_group": "P2_1/c", "property": "one free layer's structure and bands, and the energy to peel it off the crystal", "method": {"name": "r²SCAN+rVV10, with HSE06 for the gap that is marked so", "program": "dft", "known_error": "In our tests its exfoliation energies lay within the wide scatter of measurements for three crystals and 35% under the one measurement for a fourth, the gaps of 11 monolayers were on average a fifth narrower than tunnelling spectra give on a substrate (which itself narrows them), and the ionisation energies of three dichalcogenides were within 0.15 eV of the usual values on a substrate, so that with the narrow gaps their affinities came out 0.4 to 0.6 eV too large, while wide-gap BN's ionisation energy was 1.5 eV too small. Those tests were all without HSE06."}, "notes": ["X lies along the layer's a, and Y along its b.", "The layer's other figures leave out spin–orbit coupling.", "The shortest contact between the crystal's layers is F–F.", "The layer was relaxed with about 14 Å of vacuum between its images, keeping its symmetry, and wasn't tested for distortions or unstable vibrations. Its cell is converged to about 0.3% by its stress, with any steps made between relaxations in fixed cells.", "The space group and the ground state are the bulk crystal's, as are the sizes of the errors in the later notes, though their warnings about the method hold for the layer too.", "The remaining notes are on the crystal's structure and ground state.", "The gap of a halide in r²SCAN+rVV10 is typically 25 to 35% too narrow, by our tests.", "With spin–orbit coupling a gap in r²SCAN+rVV10 is usually too narrow, so it needn't be nearer the real one than the gap without."], "caution": "Some of these results are doubtful; see the notes after them.", "structure": {"free_layer": {"layer_group_in_its_standard_setting": "p2_1/b11", "cell": {"a": 8.56, "b": 8.93, "gamma": 90.0}, "columns": ["element", "x", "y", "height_Å"], "atoms": [["Cd", 0.2119, 0.0384, -1.363], ["Cd", 0.7119, 0.4616, -1.363], ["Cd", 0.2881, 0.5384, 1.363], ["Cd", 0.7881, 0.9616, 1.363], ["B", 0.301, 0.4045, -2.069], ["B", 0.801, 0.0955, -2.069], ["B", 0.0111, 0.7216, -0.781], ["B", 0.5111, 0.7784, -0.781], ["B", 0.4889, 0.2216, 0.781], ["B", 0.9889, 0.2784, 0.781], ["B", 0.199, 0.9045, 2.069], ["B", 0.699, 0.5955, 2.069], ["Xe", 0.3817, 0.8212, -4.518], ["Xe", 0.8817, 0.6788, -4.518], ["Xe", 0.1183, 0.3211, 4.518], ["Xe", 0.6183, 0.1789, 4.518], ["F", 0.0142, 0.8245, -5.483], ["F", 0.5142, 0.6755, -5.483], ["F", 0.2446, 0.9769, -3.57], ["F", 0.7446, 0.5231, -3.57], ["F", 0.2319, 0.5112, -2.844], ["F", 0.7319, 0.9888, -2.844], ["F", 0.2553, 0.2591, -2.483], ["F", 0.7553, 0.2409, -2.483], ["F", 0.4661, 0.4149, -2.169], ["F", 0.9661, 0.0851, -2.169], ["F", 0.1225, 0.7922, -1.595], ["F", 0.6225, 0.7078, -1.595], ["F", 0.4326, 0.8856, -1.547], ["F", 0.9326, 0.6144, -1.547], ["F", 0.2576, 0.4188, -0.709], ["F", 0.7576, 0.0812, -0.709], ["F", 0.4059, 0.6681, -0.344], ["F", 0.9059, 0.8319, -0.344], ["F", 0.4207, 0.1542, -0.328], ["F", 0.9207, 0.3458, -0.328], ["F", 0.0793, 0.6542, 0.328], ["F", 0.5793, 0.8458, 0.328], ["F", 0.0941, 0.1681, 0.344], ["F", 0.5941, 0.3319, 0.344], ["F", 0.2424, 0.9188, 0.709], ["F", 0.7424, 0.5812, 0.709], ["F", 0.0674, 0.3856, 1.547], ["F", 0.5674, 0.1144, 1.547], ["F", 0.3775, 0.2922, 1.595], ["F", 0.8775, 0.2079, 1.595], ["F", 0.0339, 0.9149, 2.169], ["F", 0.5339, 0.5851, 2.169], ["F", 0.2447, 0.7591, 2.483], ["F", 0.7447, 0.7409, 2.483], ["F", 0.2681, 0.0112, 2.844], ["F", 0.7681, 0.4888, 2.844], ["F", 0.2554, 0.4769, 3.57], ["F", 0.7554, 0.0231, 3.57], ["F", 0.4858, 0.3245, 5.483], ["F", 0.9858, 0.1755, 5.483]], "relaxed_in": "r²SCAN+rVV10"}, "bulk_crystal": {"cell": {"a": 10.478, "b": 9.035, "c": 8.573, "beta": 110.16}, "sites": [["Cd", "4e", 0.1375, 0.0358, 0.3445], ["B", "4e", 0.0776, 0.7209, 0.5233], ["B", "4e", 0.2102, 0.0996, 0.7865], ["Xe", "4e", 0.4517, 0.7083, 0.8484], ["F", "4e", 0.0334, 0.6701, 0.1106], ["F", "4e", 0.0353, 0.1534, 0.0915], ["F", "4e", 0.0725, 0.0817, 0.7714], ["F", "4e", 0.1567, 0.6154, 0.6339], ["F", "4e", 0.1586, 0.7087, 0.9455], ["F", "4e", 0.2208, 0.0916, 0.626], ["F", "4e", 0.2503, 0.244, 0.8508], ["F", "4e", 0.2915, 0.5037, 0.3887], ["F", "4e", 0.3582, 0.5324, 0.922], ["F", "4e", 0.4604, 0.1252, 0.2226]], "relaxed_in": "r²SCAN+rVV10", "starting_structure": "a measured one from the Crystallography Open Database"}}, "values": {"exfoliation_energy_meV_per_Å2": 19.4, "exfoliation_energy_meV_per_atom": 27, "layer_band_gap_eV": 4.11, "layer_gap_is_direct": null, "layer_least_direct_gap_eV": 4.11, "layer_least_direct_gap_at": "Y", "layer_band_gap_hse06_eV": 5.39, "layer_band_gap_with_spin_orbit_eV": 3.95, "layer_ionisation_energy_eV": 8.71, "layer_electron_affinity_eV": 4.6, "layer_magnetic_order": "none", "layer_thickness_between_outermost_nuclei_Å": 10.97, "layer_strain_when_freed_percent": {"least": -1.2, "greatest": -0.2}, "layer_spacing_in_the_crystal_Å": 9.84, "shortest_contact_between_layers_Å": 2.71}, "ground_state": {"method": "r²SCAN+rVV10", "program": "dft", "energy_above_hull_meV_per_atom": 3, "magnetic_order": "none"}, "notes_on_the_results": {"notes": ["The layer changes its shape when it's freed, with atoms moving by up to 0.7 Å.", "The layer's gap comes out indirect, with its valence top at Γ and its conduction bottom at Y, but by under 0.1 eV, too little for the method to settle.", "In HSE06, by the DFT code, at the same positions and without spin–orbit coupling, the layer's gap is 5.39 eV, direct or nearly so. The crystal's gap in HSE06 is 4.91 eV.", "In the DFT code's r²SCAN+rVV10, the layer's gap is 3.95 eV with spin–orbit coupling and 4.11 eV without. The edges weren't searched for, so the gap with it may be narrower.", "The remaining notes are on the crystal's structure and ground state.", "The ground state's band edges weren't searched for again with spin–orbit coupling, so its gap with that may be too wide."]}, "run_times": {"this_property": ["r²SCAN+rVV10 single point, 9 runs (56 atoms): from 10 s (3×3×3 k-mesh) to 20 s (9 k-points, cell with vacuum) on 16 vCPUs, summing to 2.1 min.", "r²SCAN+rVV10 relaxation in a fixed cell, 4 runs (56 atoms, 9 k-points, cell with vacuum): from 33 s (7 steps) to 53 s (11 steps) on 16 vCPUs (AMD EPYC), summing to 2.9 min.", "r²SCAN+rVV10 single point with band energies, 4 runs (56 atoms, 9 k-points, cell with vacuum): from 30 s (bands at 20 k-points) to 87 s (bands at 27 k-points) on 16 vCPUs, summing to 3.4 min.", "HSE06 single point with band energies (56 atoms, 4 k-points, bands at 1 k-point, cell with vacuum): 74 s on 32 vCPUs (Intel Xeon).", "HSE06 single point with band energies (56 atoms, 6 k-points, bands at 1 k-point): 52 s on 16 vCPUs (Intel Xeon).", "r²SCAN+rVV10+SOC single point with band energies (56 atoms, 9 k-points, bands at 11 k-points, cell with vacuum): 67 s on 16 vCPUs (AMD EPYC).", "Together these used 3.4 vCPU-hours."]}}